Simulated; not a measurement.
{"material": "amorphous C₆₇Si₃₃ at 2.594 g/cm³", "family": "covalent amorphous films", "design": {"base": "C", "second": "Si", "second_percent": 33, "third": null, "third_percent": 0, "fourth": null, "fourth_percent": 0, "packing": 94}, "nominal_atomic_percent": {"C": 67.0, "Si": 33.0}, "method": "One cell of this glass, which learned potentials quenched from the melt and DFT then relaxed. One cell's values scatter about the glass's. Springs hindered gas molecules from forming while it was hot, and where there is Si they also hinder any O from bonding to C or H. The density is an input. So fast a quench leaves far more dangling bonds than a real film has, and the composition may really crystallise or unmix. VASP then calculated the cells in r²SCAN+rVV10 at one k-point, without spin. A cell counts as relaxed if no force is over 0.15 eV/Å. A learned potential proposes how the ions follow a strain or a field, and directions in which it slides are pinned. That can leave one cell's modulus a fifth too high. The moduli are Voigt's averages, an upper bound. Neighbours are counted within 0.4 Å of the sum of their covalent radii but not across four-membered rings, and their means are over the atoms other than hydrogen. The mean bond length averages each kind of bond's median, and leaves out bonds to hydrogen. The formation energy is from the elements' crystals and molecules, whose runs had their own cutoff and k-meshes, with no correction. The electrons' responses are plain r²SCAN's. The spectrum is of independent electrons on a finer mesh, with the empty bands raised by HSE06's shift. The index is at 633 nm, from ε∞ in a finite field, with that spectrum's dispersion. A defect's absorption can pull a cell's index below √ε∞.", "check_against_measurements": {"summary": "Against measurements on deposited films, at their measured densities, this method's mean error, and its root-mean-square error in a change, were: Young's modulus 15% high and 31% (9 cases, and 4 with no value); index 31% high and 76% (10 cases, and 7 with no value); dielectric constant κ 4% low and 23% (13 cases, and 1 with no value). Over amorphous materials of all sorts, they were 1% high and 2% for 50 bond lengths, and 1% high and 13% for 53 coordination numbers. The index did no better than predicting no change. No formation energy or thermal conductivity was compared.", "properties": {"Young's modulus": {"bar": "missed, with an error in a change of 31%, against a bar of 22% and 143% for predicting no change", "least_change_taken_as_resolved": "37%"}, "dielectric constant κ": {"bar": "missed, with an error in a change of 23%, against a bar of 15% and 40% for predicting no change", "least_change_taken_as_resolved": "27%"}, "mean bond length": {"bar": "missed, with an error in a change of 2.7% among films, against a bar of 2% and 22% for predicting no change", "least_change_taken_as_resolved": "4%"}, "mean coordination number": {"bar": "missed, with an error in a change of 13% (15% among films), against a bar of 10% and 69% for predicting no change", "least_change_taken_as_resolved": "17%"}}, "failed": {"refractive index": "an error in a change of 76%, against a bar of 3.5% and 18% for predicting no change"}}, "atoms_in_the_cell": {"C": 67, "Si": 33}, "density_g_per_cm3": 2.594, "youngs_modulus_gpa": 231.056, "mean_coordination": 3.56, "mean_bond_length_angstrom": 1.773, "formation_energy_ev_per_atom": 0.398, "pressure_gpa": 2.753, "bulk_modulus_gpa": 147.498, "shear_modulus_gpa": 93.249, "hse06_gap_between_levels_at_gamma_ev": 0.207, "failures": ["It gave no response to a field. Its gap in r²SCAN is under 0.25 eV, which is too narrow for a finite field."], "structure_from_the_learned_potential": {"cubic_cell_side_angstrom": 10.349, "positions_angstrom": {"C": [[0.433, 1.614, 5.921], [2.215, 5.999, 6.557], [7.775, 2.884, 10.008], [7.785, 5.399, 0.761], [9.568, 4.807, 2.25], [5.59, 0.619, 6.374], [5.547, 9.4, 3.977], [6.605, 1.458, 1.928], [3.72, 2.174, 9.622], [2.323, 3.536, 4.014], [3.219, 3.149, 0.23], [0.974, 1.551, 2.789], [4.944, 7.366, 2.551], [0.926, 8.906, 6.34], [6.598, 2.827, 2.366], [2.889, 3.683, 2.566], [8.415, 9.698, 6.181], [9.786, 8.668, 3.552], [9.935, 9.638, 9.138], [2.751, 4.836, 8.805], [0.648, 7.676, 5.563], [9.869, 7.631, 4.598], [7.241, 8.453, 8.908], [0.173, 3.943, 2.801], [9.926, 2.436, 0.952], [3.817, 8.528, 6.395], [2.176, 0.248, 8.045], [9.971, 6.318, 4.013], [2.683, 5.439, 0.843], [4.524, 5.484, 4.845], [8.862, 3.261, 0.515], [2.789, 4.414, 10.201], [1.019, 4.355, 3.908], [5.845, 8.008, 3.559], [2.965, 5.04, 2.159], [9.506, 9.197, 1.195], [8.737, 7.081, 2.127], [4.827, 2.355, 8.848], [7.424, 1.003, 8.496], [10.07, 1.099, 0.404], [3.097, 2.738, 1.574], [6.826, 0.802, 0.628], [5.591, 5.904, 10.274], [0.673, 5.564, 4.542], [5.53, 3.612, 8.901], [9.972, 0.125, 1.459], [0.297, 2.697, 2.131], [8.099, 6.59, 6.785], [10.201, 0.717, 9.444], [6.803, 7.229, 4.188], [9.542, 8.752, 10.241], [1.254, 6.428, 5.561], [8.788, 4.512, 1.122], [7.418, 1.474, 9.89], [9.279, 8.337, 2.307], [6.685, 5.06, 10.32], [7.797, 6.783, 1.119], [2.251, 7.818, 9.07], [0.063, 0.428, 2.735], [10.237, 9.94, 3.832], [3.012, 0.627, 4.876], [6.463, 3.881, 3.041], [4.681, 9.766, 9.183], [7.842, 1.908, 7.423], [9.34, 6.038, 2.848], [4.945, 6.647, 7.769], [6.689, 3.782, 9.669]], "Si": [[2.359, 4.159, 7.087], [6.151, 9.37, 10.27], [8.475, 3.608, 7.722], [1.659, 1.814, 4.495], [6.317, 0.789, 3.641], [0.216, 3.264, 6.725], [2.578, 9.842, 6.278], [1.127, 9.066, 8.215], [6.327, 5.319, 4.226], [8.299, 9.711, 8.065], [3.757, 10.073, 3.418], [6.556, 7.487, 7.48], [0.864, 1.541, 8.036], [7.391, 0.927, 5.843], [3.919, 6.654, 6.224], [3.747, 6.171, 3.32], [3.745, 3.807, 5.24], [2.1, 7.207, 0.525], [3.078, 8.137, 2.452], [8.477, 7.371, 9.777], [3.971, 8.234, 8.275], [8.135, 7.884, 5.439], [10.142, 10.281, 5.645], [5.468, 9.181, 5.908], [1.611, 6.241, 8.288], [9.356, 5.952, 8.18], [7.733, 4.948, 6.043], [2.67, 0.958, 1.72], [4.627, 1.624, 5.125], [5.524, 0.796, 8.158], [5.937, 7.341, 1.007], [4.621, 5.24, 8.886], [3.161, 0.416, 9.663]]}}, "structure_relaxed_by_dft": {"cubic_cell_side_angstrom": 10.349, "positions_angstrom": {"C": [[0.423, 1.617, 5.948], [2.205, 6.005, 6.58], [7.853, 2.949, 9.839], [7.776, 5.418, 0.738], [9.577, 4.827, 2.226], [5.602, 0.607, 6.347], [5.541, 9.384, 3.968], [6.664, 1.469, 1.894], [3.728, 2.18, 9.611], [2.32, 3.533, 4.014], [3.195, 3.137, 0.218], [0.972, 1.546, 2.763], [4.968, 7.344, 2.582], [0.929, 8.907, 6.343], [6.661, 2.835, 2.35], [2.91, 3.654, 2.57], [8.415, 9.657, 6.178], [9.789, 8.675, 3.547], [9.923, 9.646, 9.14], [2.705, 4.864, 8.832], [0.638, 7.68, 5.568], [9.868, 7.639, 4.592], [7.243, 8.434, 8.936], [0.18, 3.949, 2.789], [9.946, 2.472, 0.904], [3.824, 8.521, 6.395], [2.177, 0.262, 8.045], [9.961, 6.314, 4.021], [2.669, 5.42, 0.874], [4.546, 5.452, 4.89], [8.899, 3.308, 0.453], [2.743, 4.407, 10.221], [1.023, 4.354, 3.903], [5.862, 7.984, 3.582], [3.011, 5.008, 2.173], [9.466, 9.229, 1.202], [8.71, 7.096, 2.141], [4.817, 2.367, 8.804], [7.428, 1.001, 8.465], [10.055, 1.127, 0.373], [3.09, 2.715, 1.567], [6.865, 0.844, 0.59], [5.54, 5.915, 10.33], [0.677, 5.564, 4.542], [5.494, 3.635, 8.896], [9.898, 0.167, 1.449], [0.31, 2.717, 2.101], [8.115, 6.566, 6.824], [10.201, 0.73, 9.415], [6.825, 7.208, 4.211], [9.569, 8.759, 10.251], [1.249, 6.431, 5.568], [8.798, 4.535, 1.09], [7.445, 1.512, 9.827], [9.243, 8.363, 2.312], [6.651, 5.079, 10.314], [7.784, 6.79, 1.118], [2.254, 7.843, 9.101], [0.014, 0.462, 2.722], [10.227, 9.954, 3.823], [3.016, 0.612, 4.864], [6.512, 3.876, 3.042], [4.691, 9.767, 9.167], [7.885, 1.851, 7.383], [9.337, 6.047, 2.845], [4.943, 6.653, 7.787], [6.666, 3.822, 9.627]], "Si": [[2.313, 4.163, 7.126], [6.167, 9.392, 10.265], [8.526, 3.535, 7.891], [1.658, 1.802, 4.487], [6.31, 0.778, 3.614], [0.161, 3.328, 6.676], [2.586, 9.836, 6.272], [1.13, 9.06, 8.222], [6.373, 5.298, 4.288], [8.284, 9.687, 8.063], [3.747, 10.021, 3.417], [6.558, 7.475, 7.498], [0.843, 1.548, 7.962], [7.407, 0.884, 5.809], [3.91, 6.643, 6.24], [3.772, 6.141, 3.354], [3.702, 3.792, 5.281], [2.02, 7.204, 0.555], [3.051, 8.074, 2.508], [8.516, 7.362, 9.781], [3.965, 8.237, 8.283], [8.15, 7.857, 5.461], [10.141, 10.268, 5.646], [5.461, 9.173, 5.889], [1.58, 6.281, 8.302], [9.403, 5.936, 8.209], [7.782, 4.881, 6.13], [2.685, 0.937, 1.736], [4.631, 1.609, 5.101], [5.514, 0.802, 8.13], [5.928, 7.358, 1.029], [4.572, 5.268, 8.923], [3.169, 0.421, 9.664]]}}, "run_times": ["melt and quenches on learned NEPs in LAMMPS, and an anneal on PET-MAD-S 1.6, 6 runs (100 atoms): 2,757 to 5,948 s each on 4 vCPUs (AMD EPYC, Intel Xeon).", "r²SCAN+rVV10 relaxation in VASP, 5 runs (100 atoms): 418 to 800 s each on 16 vCPUs (AMD EPYC).", "r²SCAN response to a field in VASP, 2 runs (100 atoms): 1,748 to 2,065 s each on 16 vCPUs (AMD EPYC).", "r²SCAN+rVV10 force constants in VASP, 2 runs (100 atoms): 467 to 761 s each on 16 vCPUs (AMD EPYC).", "r²SCAN+rVV10 elastic constants in VASP, 5 runs (100 atoms): 627 to 1,156 s each on 16 vCPUs (AMD EPYC).", "HSE06 levels in VASP, 3 runs (100 atoms): 88 to 136 s each on 16 vCPUs (AMD EPYC, Intel Xeon).", "r²SCAN optical spectrum in VASP, 3 runs (100 atoms): 343 to 435 s each on 16 vCPUs (AMD EPYC).", "r²SCAN response to a field in VASP, with no result: 54 s on 16 vCPUs (AMD EPYC)."]}